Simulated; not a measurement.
{"formula": "YMg3", "space_group": "Fm-3m", "property": "relaxed structure and formation energy", "method": {"name": "r²SCAN", "program": "dft", "known_error": "On alloys and other crystals with few anions or none in our tests, it missed measured formation enthalpies by 0.05 eV per atom and volumes by 1.5% on average. Its competing phases and elements may have used one too. Put on one zero, their energies agreed within 0.13 meV per atom in nine of ten, but about one magnetic run in fifty ended in another state."}, "notes": ["A learned potential took the relaxation's first steps, and DFT finished it. No distortion of lower symmetry was looked for, except any that an order of spins or orbitals brings, so the crystal may be unstable against one.", "The hull is built from a list of measured and predicted phases of these elements, in the same method. Most of those were relaxed by a learned potential and then loosely by DFT, which in a few left the potential's cell as it was.", "In our tests the cohesive energies of 22 transition metals missed by 0.4 eV per atom on average, and a compound carries its elements' errors in proportion.", "The states at the Fermi level are averaged over about 0.1 eV.", "A label such as Mg1 counts that element's sites, in the structure's order.", "The formation energy is relative to hcp Y (ferromagnetic in r²SCAN, unlike the real metal; the moments lower that metal by about 40 meV per Y atom) and hcp Mg.", "The relaxed crystal is itself among the listed phases, one from the Materials Project."], "caution": "Some of these results are doubtful; see the notes after them.", "values": {"formation_energy_eV_per_atom": -0.097, "energy_above_hull_meV_per_atom": 0, "cohesive_energy_eV_per_atom": 2.41, "band_gap_eV": 0.0, "states_at_fermi_level_per_eV_per_atom": 0.45, "unenhanced_sommerfeld_coefficient_mJ_per_K2_per_mol_of_atoms": 1.05, "density_g_per_cm3": 2.75, "volume_Å3_per_atom": 24.44, "magnetic_order": "none", "dimensions_of_bonding": 3, "is_polar": false, "nearest_neighbours_Å": {"Mg–Mg": 3.17, "Y–Mg": 3.17}, "neighbours": {"Y": "14 Mg (8 at 3.17 and 6 at 3.66 Å)", "Mg1": "8 Mg at 3.17 Å and 6 Y at 3.66 Å", "Mg2": "10 Mg (4 at 3.17 and 6 at 3.66 Å) and 4 Y at 3.17 Å"}, "lowest_mixture_of_other_formulas": [{"formula": "Y2Mg7", "space_group": "Cmcm", "share_of_atoms": 0.75, "formation_energy_eV_per_atom": -0.092, "structure_is_by_analogy": true}, {"formula": "YMg2", "space_group": "P6_3/mmc", "share_of_atoms": 0.25, "formation_energy_eV_per_atom": -0.108, "structure_is_from": "the Materials Project"}], "energy_above_that_mixture_meV_per_atom": -1}, "structure": {"cell": {"a": 7.313}, "sites": [["Y", "4a", 0, 0, 0], ["Mg", "4b", 0.5, 0.5, 0.5], ["Mg", "8c", 0.25, 0.25, 0.25]], "relaxed_in": "r²SCAN", "before_relaxation": {"source": "a calculated one from the Open Quantum Materials Database", "space_group": "Fm-3m", "cell": {"a": 7.311}, "sites": [["Y", "4a", 0, 0, 0], ["Mg", "4b", 0.5, 0.5, 0.5], ["Mg", "8c", 0.25, 0.25, 0.25]]}}, "notes_on_the_results": {"notes": ["Learned potentials relaxed some other structures of this formula and put them higher, and DFT didn't calculate them, so one may still be lower. The nearest are in space groups P6_3/mmc and Pm-3m, and are estimated to lie about 15 and 35 meV per atom higher.", "No lower state came from starting with parallel or opposed spins."]}, "run_times": {"relaxation_and_ground_state": ["The learned potential PET-MAD, first guess at the structure, which DFT may not use (4 atoms): 10 s on 4 vCPUs (Intel Xeon).", "r²SCAN single point, 8 runs: from 5 s (4 atoms, 432 k-points, light settings) to 11 s (8 atoms, 256 k-points, spin-polarised, light settings) on 4 vCPUs (AMD EPYC), summing to 58 s.", "r²SCAN relaxation, 2 runs (4 atoms, 4 steps): 8 s (7×7×7 k-mesh) and 14 s (13×13×13 k-mesh) on 4 vCPUs (AMD EPYC).", "r²SCAN single point with band energies (4 atoms, 8×8×8 k-mesh, bands at 96 k-points): 9 s on 4 vCPUs (AMD EPYC).", "Together these used 6.6 vCPU-minutes."]}}